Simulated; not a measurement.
{"formula": "Y2RuRh3Si4", "space_group": "P-4m2", "property": "electric field gradients and quadrupole couplings", "method": {"name": "r²SCAN", "program": "dft", "known_error": "In our tests on 74 crystals, 83 quadrupole couplings of various elements lay typically 10% from the measured ones, and within 25% four times in five, though small ones can be far off."}, "notes": ["The gradients are for atoms at rest. Vzz is the tensor's principal value of largest size. A coupling is the size of eQVzz/h, for the isotope's tabulated quadrupole moment Q (Stone, IAEA, INDC(NDS)-0833, 2021). A site's number counts its element's sites in the structure's order."], "caution": "Some of these results are doubtful; see the notes after them.", "values": {"sites": {"Y": {"Vzz_1e21_V_per_m2": -4.77, "asymmetry": 0.12}, "Ru": {"Vzz_1e21_V_per_m2": 1.79, "asymmetry": 0.0, "Vzz_axis": "along c", "isotope": "101Ru", "quadrupole_coupling_size_MHz": 19.9, "highest_NQR_line_MHz": 5.97}, "Rh1": {"Vzz_1e21_V_per_m2": 4.02, "asymmetry": 0.0}, "Rh2": {"Vzz_1e21_V_per_m2": -2.74, "asymmetry": 0.0}, "Rh3": {"Vzz_1e21_V_per_m2": -3.2, "asymmetry": 0.0}, "Si1": {"Vzz_1e21_V_per_m2": 0.5, "asymmetry": 0.1}, "Si2": {"Vzz_1e21_V_per_m2": 1.56, "asymmetry": 0.89}}}, "structure": {"cell": {"a": 4.074, "c": 9.846}, "sites": [["Y", "2g", 0, 0.5, 0.2462], ["Ru", "1a", 0, 0, 0], ["Rh", "1b", 0.5, 0.5, 0], ["Rh", "1c", 0.5, 0.5, 0.5], ["Rh", "1d", 0, 0, 0.5], ["Si", "2g", 0, 0.5, 0.6268], ["Si", "2g", 0, 0.5, 0.878]], "relaxed_in": "r²SCAN", "starting_structure": "a guess, made by putting other elements into another crystal's structure, and relaxing or resizing it with learned potentials"}, "ground_state": {"method": "r²SCAN", "program": "dft", "energy_above_hull_meV_per_atom": 2, "magnetic_order": "none"}, "notes_on_the_results": {"notes": ["At Ru, a coarser mesh of k-points changes the gradient by 5%.", "By Löwdin's projections, Ru's d orbitals hold 7.56 electrons, and dxy + dx²−y² − (dxz + dyz)/2 − dz² is −0.14, with z along the axis of Vzz. These counts move charge from anions to cations, so they compare only between sites with like neighbours, and to about 0.03 electron. A positive imbalance makes Vzz more positive, but uneven p orbitals, which aren't counted, often outweigh it.", "At Y, Rh1, Rh2, Rh3, Si1 and Si2, a coarser mesh of k-points may change the gradient by up to a quarter, or by 0.04 × 10²¹ V/m² where it is small.", "Where the asymmetry is near 1, Vzz's sign and axis say little."]}, "run_times": {"this_property": ["r²SCAN single point with electric field gradients (10 atoms, 2,352 k-points): 22 s on 16 vCPUs (AMD EPYC).", "r²SCAN single point with electric field gradients (10 atoms, 1,152 k-points): 52 s on 4 vCPUs (AMD EPYC).", "r²SCAN single point (10 atoms, 576 k-points): 30 s on 4 vCPUs (AMD EPYC).", "Together these used 11 vCPU-minutes."]}}